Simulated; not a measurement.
{"formula": "Y2IrAl3", "space_group": "P6_3/mmc", "property": "Bader charges", "method": {"name": "r²SCAN, with Bader's analysis of the density", "program": "our DFT code", "known_error": "In our tests on over 100 crystals, our DFT code's and VASP's mean charges of an element differed by 0.01 e in the median, and by about 0.3 e at most, in perchlorates, where our DFT code's match a calculation with all the electrons."}, "notes": ["A Bader charge is not an oxidation state: in a salt it's usually smaller, and in an alloy it also counts how the atoms share the space.", "Our own script averages the atoms' charges, and gives any maximum of the density on a bond between two like atoms of a non-metal or metalloid to those atoms.", "Electrons between the atoms, as in an electride, count as an atom's unless the density has a maximum there.", "The values leave out spin–orbit coupling."], "caution": "The crystal's structure or ground state is in some doubt; see the notes after the results.", "values": {"mean_charges_e": {"Y": 1.5, "Ir": -4.2, "Al": 0.4}, "mean_basin_volumes_Å3": {"Y": 16.0, "Ir": 36.9, "Al": 15.2}}, "structure": {"cell": {"a": 5.519, "c": 8.678}, "sites": [["Y", "4f", "1/3", "2/3", 0.0532], ["Ir", "2a", 0, 0, 0], ["Al", "6h", 0.8376, 0.6752, 0.25]], "relaxed_in": "r²SCAN", "starting_structure": "a calculated one from the Open Quantum Materials Database"}, "ground_state": {"method": "r²SCAN", "program": "our DFT code", "energy_above_hull_meV_per_atom": 0, "magnetic_order": "ferromagnetic"}, "notes_on_the_results": {"notes": ["The remaining notes are on the crystal's structure and ground state.", "DFT often gives a metal weak moments that the real one lacks, so this one's may not be real."]}, "run_times": {"this_property": ["Our DFT code, r²SCAN single point with Bader charges (12 atoms, 486 k-points, spin-polarised): 20 s on 16 vCPUs (AMD EPYC)."]}}